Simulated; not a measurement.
{"formula": "Sc2Rh3Ga2", "space_group": "C2/m", "property": "orbital make-up of the electronic states", "method": {"name": "r²SCAN, with Löwdin's projections of the states", "program": "our DFT code", "known_error": "In our tests on 61 crystals, our DFT code and VASP agreed within 0.05 eV on a centre and 1 point on a share nine times in ten, but another choice of orbitals often changes a share by 10 to 60% of itself, and typically moves a centre by 0.1 eV, or by 0.3 for an early metal's d and 0.7 for a metal's p."}, "notes": ["Our DFT code projects the states on free atoms' orbitals, made orthogonal by Löwdin's method, and our own script averages over energy, so counts and shares are approximate.", "A shell's centre is the mean energy of the middle 80% of its filled states, over all its element's atoms, and its marks are the means around their 10% and 90% points. Its count includes its share of the bonds, so a formally empty shell has one too.", "Energies are from the Fermi level, and states are counted down to −12 eV, or −17 for Sc 3d, Ga 4s and Ga 4p. A shell may have gaps between its marks, so its centre is a mean and needn't be a level. Weight in a distant band can pull a mark far out, and the centre too.", "Densities of states are of both spins, and are converged to about 5%, except beside narrow peaks and in dips. Those at the Fermi level are averaged over about 0.1 eV, so beside a steep edge they take in its tail.", "The rest of the states lies in shells that aren't named, such as most elements' outer s, or in no orbital, as between the atoms. Most metals' empty p shells aren't projected on, so their neighbours' counts and shares take in part of that weight.", "The d shell of Sc is wide enough to take in part of the neighbours' states, so its weight in the filled states and at the Fermi level can be too high."], "structure": {"cell": {"a": 7.802, "b": 4.475, "c": 7.521, "beta": 121.06}, "sites": [["Sc", "4i", 0.2511, 0, 0.838], ["Rh", "2a", 0, 0, 0], ["Rh", "4i", 0.4722, 0, 0.2767], ["Ga", "4i", 0.1984, 0, 0.3866]], "relaxed_in": "r²SCAN", "starting_structure": "a calculated one from the Alexandria database"}, "values": {"filled_shells": {"Sc 3d": {"electrons_per_atom": 1.7, "centre_eV": -2.52, "lower_mark_eV": -4.8, "upper_mark_eV": -0.6}, "Rh 4d": {"electrons_per_atom": 8.4, "centre_eV": -2.65, "lower_mark_eV": -4.1, "upper_mark_eV": -1.3}, "Ga 4s": {"electrons_per_atom": 1.1, "centre_eV": -7.11, "lower_mark_eV": -9.1, "upper_mark_eV": -2.2}, "Ga 4p": {"electrons_per_atom": 2.2, "centre_eV": -3.39, "lower_mark_eV": -6.7, "upper_mark_eV": -0.6}}, "states_at_the_fermi_level_per_eV_per_atom": 0.38, "mean_states_per_eV_per_atom_in_ranges_from_the_fermi_level": {"−1.5 to 0 eV": 0.54, "−0.3 to 0 eV": 0.43, "0 to 0.3 eV": 0.32, "0 to 1.5 eV": 0.44}, "shares_at_the_fermi_level_percent": {"Rh 4d": 30, "Ga 4p": 28, "Sc 3d": 26, "Ga 4s": 2, "the rest": 13}, "states_at_the_fermi_level_per_eV_per_atom_of_its_element": {"Sc 3d": 0.35, "Rh 4d": 0.27, "Ga 4s": 0.03, "Ga 4p": 0.37}}, "ground_state": {"method": "r²SCAN", "program": "our DFT code", "energy_above_hull_meV_per_atom": 94, "magnetic_order": "none"}, "notes_on_the_results": {"notes": ["Within 1.5 eV of the Fermi level the density of states, per eV and atom and averaged over about 0.1 eV, is highest (1.05) at the lower end of that range. Within 1.5 eV of the Fermi level it is lowest (0.19) at +0.40 eV."]}, "run_times": {"this_property": ["Our DFT code, r²SCAN single point with density of states (7 atoms, 10×10×10 k-mesh, 18×18×18 k-mesh for the density of states): 45 s on 16 vCPUs (AMD EPYC)."]}}